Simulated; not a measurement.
{"formula": "InAl3As4", "space_group": "P-43m", "property": "piezoelectric response", "method": {"name": "r²SCAN, from the Berry phases and stresses of strained cells, the Born charges and the vibrations at Γ, at 0 K", "program": "dft", "known_error": "In our tests of r²SCAN on three crystals like wurtzite, d₃₃ was 2 to 20% from the measured one, and a soft crystal's coefficients, or those whose electrons' and atoms' parts largely cancel, can be much further off."}, "notes": ["The coefficients are the independent ones of one domain, in Voigt's notation, with x along a and y in the plane of a and b. e is for a held strain, and d for a free crystal.", "The remaining notes are on the crystal's structure and ground state.", "The gap in r²SCAN is typically 20 to 30% too narrow, by our tests."], "caution": "Some of these results are doubtful; see the notes after them.", "structure": {"cell": {"a": 5.78}, "sites": [["In", "1a", 0, 0, 0], ["Al", "3c", 0, 0.5, 0.5], ["As", "4e", 0.2606, 0.2606, 0.2606]], "relaxed_in": "r²SCAN", "starting_structure": "an ordered model of a disordered alloy, made by putting other elements into a structure from the Materials Project or the Crystallography Open Database and relaxing it with the learned potential PET-OMat"}, "values": {"largest_longitudinal_e_C_per_m2": 0.07, "largest_longitudinal_d_pC_per_N": 0.7, "largest_shear_d_pC_per_N": 1.2, "size_of_hydrostatic_d_pC_per_N": 0.0, "largest_longitudinal_g_mV_m_per_N": 7.0, "largest_thickness_coupling_k2_percent": 0.0, "largest_shear_thickness_coupling_k2_percent": 0.1, "largest_clamped_film_e31f_C_per_m2": 0.06, "largest_harvesting_figure_GPa": 0.0, "e_C_per_m2": {"e14": -0.06}, "d_pC_per_N": {"d14": -1.2}, "elastic_constants_GPa": {"C11": 107, "C12": 53.2, "C44": 51.9}}, "ground_state": {"method": "r²SCAN", "program": "dft", "energy_above_hull_meV_per_atom": 11, "magnetic_order": "none"}, "notes_on_the_results": {"notes": ["The longitudinal e is largest in size along [111], at −0.07 C/m². Of that, −0.83 comes from the electrons with the atoms held, and +0.76 from the atoms' shifts, to which the vibration at 346 cm⁻¹ (74% Al and 26% As, by kinetic energy) gives +0.46.", "A plate's most nearly longitudinal thickness vibration has a coupling k² of under 0.1%, however the plate is cut. A shear thickness vibration's k² is up to 0.1%, with the normal along [110]. Its motion is along (x, y, z) = (0.00, 0.00, 1.00), with an e of 0.06 C/m² in size and a stiffness at zero field of 51.9 GPa. The static permittivity along that normal is 11.2.", "In a film that its substrate holds in the plane, the transverse coefficient e₃₁,f, which is the charge on its faces for a stretch in the plane, is up to 0.06 C/m² in size, with the film's normal along [001]. With that normal, e₃₁,f is −0.06 C/m² for a stretch along (x, y, z) = (0.71, 0.71, 0.00), against +0.06 for one across that. Of the −0.06, −0.72 comes from the electrons with the atoms held, and +0.66 from the atoms' shifts, to which the vibration at 346 cm⁻¹ (74% Al and 26% As, by kinetic energy) gives +0.40. The harvesting figure e₃₁,f²/ε is under 0.1 GPa.", "In size, the largest longitudinal d is 0.7 pC/N, along [111]. The largest voltage coefficient g of a plate with electrodes on its faces, which is d over the free crystal's permittivity, both along its normal, is 7.0 mV m/N, along [111]. The largest shear coefficient of any cut is 1.2 pC/N in size, with the field along [001], and the shear in the plane normal to the field. The crystal isn't polar, so an equal pressure on all sides gives no polarisation.", "No total e here reaches 0.1 C/m², and two programs' values can differ by 0.02 C/m², so e and the figures that follow from it are rough."]}, "run_times": {"this_property": ["r²SCAN DFPT Γ-point phonons, permittivity and Born charges with their ground state (8 atoms, 5×5×5 k-mesh, 5×5×5 k-mesh for the density and further k-points of its own for the field's response): 29 s on 16 vCPUs (AMD EPYC).", "r²SCAN single point with Berry-phase polarisation, 3 runs (8 atoms, 6×6×6 k-mesh): 21 to 42 s each on 4 vCPUs (AMD EPYC), summing to 1.7 min.", "Together these used 15 vCPU-minutes."]}}